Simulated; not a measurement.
{"formula": "WNi2Rh3", "space_group": "Cmmm", "property": "Bader charges", "method": {"name": "r²SCAN, with Bader's analysis of the density", "program": "our DFT code", "known_error": "In our tests on over 100 crystals, our DFT code's and VASP's mean charges of an element differed by 0.01 e in the median, and by about 0.3 e at most, in perchlorates, where our DFT code's match a calculation with all the electrons."}, "notes": ["Sites are numbered by element in the order of the structure's list, and are given only where an element's atoms differ by 0.05 e or more.", "A Bader charge is not an oxidation state: in a salt it's usually smaller, and in an alloy it also counts how the atoms share the space.", "Our own script averages the atoms' charges, and gives any maximum of the density on a bond between two like atoms of a non-metal or metalloid to those atoms.", "Electrons between the atoms, as in an electride, count as an atom's unless the density has a maximum there.", "The values leave out spin–orbit coupling.", "The remaining notes are on the crystal's structure and ground state.", "r²SCAN can give a metal moments that are too large, or that the real one lacks, and can choose the wrong order."], "values": {"mean_charges_e": {"W": 1.09, "Ni": 0.05, "Rh": -0.4}, "charges_of_unlike_sites_e": {"Rh1": -0.45, "Rh2": -0.37}, "mean_basin_volumes_Å3": {"W": 12.8, "Ni": 10.8, "Rh": 14.6}}, "structure": {"cell": {"a": 3.819, "b": 11.247, "c": 3.647}, "sites": [["W", "2a", 0, 0, 0], ["Ni", "4i", 0, 0.3382, 0], ["Rh", "2c", 0.5, 0, 0.5], ["Rh", "4j", 0, 0.168, 0.5]], "relaxed_in": "r²SCAN", "starting_structure": "a calculated one from the Alexandria database"}, "ground_state": {"method": "r²SCAN", "program": "our DFT code", "energy_above_hull_meV_per_atom": 68, "magnetic_order": "ferromagnetic"}, "run_times": {"this_property": ["Our DFT code, r²SCAN single point with Bader charges (6 atoms, 1,080 k-points, spin-polarised): 1.9 min on 4 vCPUs (Intel Xeon)."]}}